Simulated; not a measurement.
{"formula": "La2AuZn16", "space_group": "R3m", "property": "orbital make-up of the electronic states", "method": {"name": "r²SCAN, with Löwdin's projections of the states", "program": "our DFT code", "known_error": "In our tests on 61 crystals, our DFT code and VASP agreed within 0.05 eV on a centre and 1 point on a share nine times in ten, but another choice of orbitals often changes a share by 10 to 60% of itself, and typically moves a centre by 0.1 eV, or by 0.3 for an early metal's d and 0.7 for a metal's p."}, "notes": ["Our DFT code projects the states on free atoms' orbitals, made orthogonal by Löwdin's method, and our own script averages over energy, so counts and shares are approximate.", "A shell's centre is the mean energy of the middle 80% of its filled states, over all its element's atoms, and its marks are the means around their 10% and 90% points. Its count includes its share of the bonds, so a formally empty shell has one too.", "In our tests against measurement (in arXiv:1505.05245 and arXiv:2007.11150), r²SCAN put the d states of Zn and Cd 1.6 to 3.2 eV too high.", "Energies are from the Fermi level, and states are counted down to −12 eV, or −17 for La 5d and Zn 3d. A shell may have gaps between its marks, so its centre is a mean and needn't be a level. Weight in a distant band can pull a mark far out, and the centre too.", "Densities of states are of both spins, and are converged to about 5%, except beside narrow peaks and in dips. Those at the Fermi level are averaged over about 0.1 eV, so beside a steep edge they take in its tail.", "The d shell of La is wide enough to take in part of the neighbours' states, so its weight in the filled states and at the Fermi level can be too high.", "The f shell of La is empty in the free atom, so its count is mixed in from other states, and its weight in the filled states and at the Fermi level depends much on the projection.", "These states are calculated without spin–orbit coupling, which would split Au 5d."], "caution": "Some of these results are doubtful; see the notes after them.", "structure": {"cell": {"a": 9.04, "c": 13.242}, "sites": [["La", "3a", 0, 0, 0], ["La", "3a", 0, 0, 0.3231], ["Au", "3a", 0, 0, 0.5608], ["Zn", "3a", 0, 0, 0.7632], ["Zn", "9b", 0.1636, 0.8364, 0.1511], ["Zn", "9b", 0.1677, 0.8323, 0.4946], ["Zn", "9b", 0.169, 0.831, 0.8396], ["Zn", "18c", 0.0448, 0.378, 0.3279]], "relaxed_in": "r²SCAN", "starting_structure": "a guess, made by putting other elements into a known structure and scaling its cell"}, "values": {"filled_shells": {"La 5d": {"electrons_per_atom": 3.3, "centre_eV": -2.08, "lower_mark_eV": -6.5, "upper_mark_eV": -0.4}, "La 4f": {"electrons_per_atom": 0.2, "centre_eV": -1.61, "lower_mark_eV": -6.0, "upper_mark_eV": -0.2}, "Au 5d": {"electrons_per_atom": 9.7, "centre_eV": -5.03, "lower_mark_eV": -6.9, "upper_mark_eV": -3.7}, "Zn 3d": {"electrons_per_atom": 10.0, "centre_eV": -7.61, "lower_mark_eV": -8.3, "upper_mark_eV": -7.1}}, "states_at_the_fermi_level_per_eV_per_atom": 0.28, "mean_states_per_eV_per_atom_in_ranges_from_the_fermi_level": {"−1.5 to 0 eV": 0.37, "−0.3 to 0 eV": 0.36, "0 to 0.3 eV": 0.24, "0 to 1.5 eV": 0.24}, "shares_at_the_fermi_level_percent": {"La 5d": 30, "La 4f": 4, "Zn 3d": 2, "Au 5d": 1, "the rest": 63}, "states_at_the_fermi_level_per_eV_per_atom_of_its_element": {"La 5d": 0.79, "La 4f": 0.094, "Au 5d": 0.057, "Zn 3d": 0.006}}, "ground_state": {"method": "r²SCAN", "program": "our DFT code", "energy_above_hull_meV_per_atom": 5, "magnetic_order": "none"}, "notes_on_the_results": {"notes": ["Within 1.5 eV of the Fermi level the density of states, per eV and atom and averaged over about 0.1 eV, is highest (0.46) at −1.00 eV. Within 1.5 eV of the Fermi level it is lowest (0.19) at +0.45 eV.", "The rest of the states lies in shells that aren't named, such as most elements' outer s, or in no orbital, as between the atoms. At the Fermi level it is so large that the named shells are a poor description. Most metals' empty p shells aren't projected on, so their neighbours' counts and shares take in part of that weight."]}, "run_times": {"this_property": ["Our DFT code, r²SCAN single point with density of states (19 atoms, 6×6×6 k-mesh, 10×10×10 k-mesh for the density of states): 58 s on 16 vCPUs (AMD EPYC)."]}}